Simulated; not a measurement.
{"formula": "Ca2Pt5Au5", "space_group": "Pmmm", "property": "orbital make-up of the electronic states", "method": {"name": "r²SCAN, with Löwdin's projections of the states", "program": "our DFT code", "known_error": "In our tests on 61 crystals, our DFT code and VASP agreed within 0.05 eV on a centre and 1 point on a share nine times in ten, but another choice of orbitals often changes a share by 10 to 60% of itself, and typically moves a centre by 0.1 eV, or by 0.3 for an early metal's d and 0.7 for a metal's p."}, "notes": ["Our DFT code projects the states on free atoms' orbitals, made orthogonal by Löwdin's method, and our own script averages over energy, so counts and shares are approximate.", "A shell's centre is the mean energy of the middle 80% of its filled states, over all its element's atoms, and its marks are the means around their 10% and 90% points. Its count includes its share of the bonds, so a formally empty shell has one too.", "Energies are from the Fermi level, and states are counted down to −12 eV. A shell may have gaps between its marks, so its centre is a mean and needn't be a level. Weight in a distant band can pull a mark far out, and the centre too.", "Densities of states are of both spins, and are converged to about 5%, except beside narrow peaks and in dips. Those at the Fermi level are averaged over about 0.1 eV, so beside a steep edge they take in its tail.", "The rest of the states lies in shells that aren't named, such as most elements' outer s, or in no orbital, as between the atoms. Most metals' empty p shells aren't projected on, so their neighbours' counts and shares take in part of that weight.", "The empty d shell of Ca is projected on for the shares, and not for the counts.", "The d shell of Ca is wide enough to take in part of the neighbours' states, so its weight at the Fermi level can be too high.", "These states are calculated without spin–orbit coupling, which would split Au 5d and Pt 5d."], "structure": {"cell": {"a": 4.535, "b": 5.423, "c": 9.431}, "sites": [["Ca", "1a", 0, 0, 0], ["Ca", "1g", 0, 0.5, 0.5], ["Pt", "1d", 0.5, 0, 0.5], ["Pt", "4v", 0.5, 0.2512, 0.2544], ["Au", "1f", 0.5, 0.5, 0], ["Au", "2q", 0, 0, 0.3319], ["Au", "2r", 0, 0.5, 0.1752]], "relaxed_in": "r²SCAN", "starting_structure": "a calculated one from the Alexandria database"}, "values": {"filled_shells": {"Pt 5d": {"electrons_per_atom": 9.2, "centre_eV": -2.85, "lower_mark_eV": -5.7, "upper_mark_eV": -0.9}, "Au 5d": {"electrons_per_atom": 9.7, "centre_eV": -4.53, "lower_mark_eV": -6.2, "upper_mark_eV": -2.2}}, "states_at_the_fermi_level_per_eV_per_atom": 0.38, "mean_states_per_eV_per_atom_in_ranges_from_the_fermi_level": {"−1.5 to 0 eV": 0.8, "−0.3 to 0 eV": 0.54, "0 to 0.3 eV": 0.36, "0 to 1.5 eV": 0.34}, "shares_at_the_fermi_level_percent": {"Pt 5d": 60, "Au 5d": 12, "Ca 3d": 3, "the rest": 24}, "states_at_the_fermi_level_per_eV_per_atom_of_its_element": {"Ca 3d": 0.077, "Pt 5d": 0.55, "Au 5d": 0.11}}, "ground_state": {"method": "r²SCAN", "program": "our DFT code", "energy_above_hull_meV_per_atom": 25, "magnetic_order": "none"}, "notes_on_the_results": {"notes": ["Within 1.5 eV of the Fermi level the density of states, per eV and atom and averaged over about 0.1 eV, is highest (1.36) at the lower end of that range. Within 1.5 eV of the Fermi level it is lowest (0.30) at +1.00 eV."]}, "run_times": {"this_property": ["Our DFT code, r²SCAN single point with density of states, 2 runs (12 atoms, 224 k-points, 1,260-point k-mesh for the density of states): 33 to 48 s each on 16 vCPUs.", "Of these, the runs added for the analysis of the shells (methods run: r²SCAN) used 8.8 vCPU-minutes.", "Of these, the runs added for the analysis of the Fermi level (methods run: r²SCAN) used 13 vCPU-minutes.", "A calculation may also rest on runs that weren't added for it."]}}